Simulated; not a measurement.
{"formula": "C5H10Cl2O2", "space_group": "Cc", "property": "orbital make-up of the electronic states", "method": {"name": "r²SCAN+rVV10, with Löwdin's projections of the states", "program": "our DFT code", "known_error": "In our tests on 61 crystals, our DFT code and VASP agreed within 0.05 eV on a centre and 1 point on a share nine times in ten, but another choice of orbitals often changes a share by 10 to 60% of itself, and typically moves a centre by 0.1 eV, or by 0.3 for an early metal's d and 0.7 for a metal's p."}, "notes": ["Our DFT code projects the states on free atoms' orbitals, made orthogonal by Löwdin's method, and our own script averages over energy, so counts and shares are approximate.", "A shell's centre is the mean energy of the middle 80% of its filled states, over all its element's atoms, and its marks are the means around their 10% and 90% points. Its count includes its share of the bonds, so a formally empty shell has one too.", "Energies are from the valence-band top, and states are counted down to −12 eV. A shell may have gaps between its marks, so its centre is a mean and needn't be a level. Weight in a distant band can pull a mark far out, and the centre too.", "The shares of the highest filled and the lowest empty state are means over any states that are degenerate with them. Those within 0.3 eV can differ, since a flatter band nearby can outweigh that state.", "The rest of the states lies in shells that aren't named, such as most elements' outer s, or in no orbital, as between the atoms.", "The remaining notes are on the crystal's structure and ground state.", "In a crystal of molecules, the gap in r²SCAN+rVV10 was typically 35 to 45% narrower than by G₀W₀ in our tests."], "caution": "Some of these results are doubtful; see the notes after them.", "structure": {"cell": {"a": 6.068, "b": 18.965, "c": 6.356, "beta": 98.61}, "sites": [["C", "4a", 0, 0.0746, 0], ["C", "4a", 0.0008, 0.2017, 0.1127], ["C", "4a", 0.1442, 0.1367, 0.0881], ["C", "4a", 0.2621, 0.1168, 0.3102], ["C", "4a", 0.315, 0.1557, 0.9428], ["H", "4a", 0.1015, 0.0282, -0.017], ["H", "4a", 0.1094, 0.2462, 0.1685], ["H", "4a", 0.1428, 0.1013, 0.4137], ["H", "4a", 0.1973, 0.3057, 0.6824], ["H", "4a", 0.228, 0.1733, 0.7884], ["H", "4a", 0.3613, 0.1611, 0.3808], ["H", "4a", 0.3757, 0.4376, 0.6019], ["H", "4a", 0.4143, 0.1093, 0.9164], ["H", "4a", 0.4081, 0.2847, 0.4566], ["H", "4a", 0.4198, 0.2536, 0.9505], ["O", "4a", 0.3504, 0.3107, 0.7607], ["O", "4a", 0.4591, 0.2103, 1.0356], ["Cl", "4a", 0.3463, 0.4084, 0.239], ["Cl", "4a", 0.4531, 0.0445, 0.3047]], "relaxed_in": "r²SCAN+rVV10", "starting_structure": "a measured one from the Crystallography Open Database"}, "values": {"filled_shells": {"C 2p": {"electrons_per_atom": 2.8, "centre_eV": -4.56, "lower_mark_eV": -8.5, "upper_mark_eV": -1.3}, "H 1s": {"electrons_per_atom": 0.7, "centre_eV": -5.34, "lower_mark_eV": -11.0, "upper_mark_eV": -1.2}, "O 2p": {"electrons_per_atom": 4.8, "centre_eV": -3.39, "lower_mark_eV": -8.0, "upper_mark_eV": -0.2}, "Cl 3p": {"electrons_per_atom": 5.2, "centre_eV": -1.64, "lower_mark_eV": -4.8, "upper_mark_eV": -0.3}}, "shares_within_0.3_eV_of_the_valence_band_top_percent": {"O 2p": 43, "Cl 3p": 29, "C 2p": 19, "H 1s": 8, "the rest": 1}, "shares_within_0.3_eV_of_the_conduction_band_bottom_percent": {"C 2p": 31, "Cl 3p": 22, "H 1s": 14, "the rest": 34}, "shares_of_the_highest_filled_state_percent": {"O 2p": 45, "Cl 3p": 25, "C 2p": 21, "H 1s": 8, "the rest": 1}, "shares_of_the_lowest_empty_state_percent": {"C 2p": 28, "Cl 3p": 22, "H 1s": 15, "the rest": 35}}, "ground_state": {"method": "r²SCAN+rVV10", "program": "our DFT code", "energy_above_hull_meV_per_atom": 173, "magnetic_order": "none"}, "notes_on_the_results": {"notes": ["What a shell has below the lowest energy that is counted, as in the 2s bands of N, O and F, is left out, so its count can be short. That limit may run through a band here, so the marks and centres of H 1s may depend on it.", "The remaining notes are on the crystal's structure and ground state.", "Its volume ends 6% smaller than in the measured structure from which it began. The calculation leaves out thermal and zero-point expansion."]}, "run_times": {"this_property": ["Our DFT code, r²SCAN+rVV10 single point with density of states (38 atoms, 100 k-points, 900-point k-mesh for the density of states): 1.7 min on 16 vCPUs (AMD EPYC)."]}}